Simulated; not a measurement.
{"formula": "Bi6SeO12", "space_group": "R-3", "property": "point defect", "of": {"defect": "Yb on Bi's site"}, "method": {"name": "r²SCAN supercell at one k-point, searched from several starting structures in PBEsol, corrected for its size, and set against HSE06's band edges", "program": "VASP 6.6.1, with our DFT code for the band edges and the permittivity, and pydefect 0.10.1 for the correction", "known_error": "Levels of a 4f shell weren't checked against measurement, but in r²SCAN Eu's lay 1.1 and 2.9 eV nearer the valence band, in two crystals, than an empirical model of spectra puts them; formation energies were 0.5 eV off for Schottky and Frenkel pairs, nearly all in halides, and a like calculation of neutral oxygen vacancies was 0.8 eV off."}, "notes": ["Charges from +3 to −1 were calculated, in a supercell of 76 atoms whose images lie 10.4 Å apart. There, at one mean-value k-point, away from Γ, VASP relaxed 15 defect structures with PBEsol, and then, with r²SCAN, the best at each charge that the defect held. A relaxation stops, often at its first step in the second functional, once it is predicted to gain under 4 meV more in the first or 8 meV in the second, and that gain is counted. One that runs out of steps may have up to 50 meV left. The size correction (after Kumagai and Oba) uses a static permittivity of 25 to 46 by axis.", "The band edges are HSE06's, by our DFT code, 3.0 eV apart. Aligned by the mean electrostatic potential, HSE06's valence-band top lies 0.47 eV below r²SCAN's, and its conduction-band bottom 0.30 eV above r²SCAN's, whose gap is 2.25 eV with the supercell's settings. These values leave out spin–orbit coupling, which narrows the ground state's gap by 0.13 eV. Unless it is said below, a deep level stays put while those edges move, so its depth changes by that edge's shift.", "Each charge's spin was chosen at a k-point that splits degenerate levels, and in PBEsol unless another came close there, so a higher one may be the true one. Only the nearest neighbours are listed, so longer bonds may be left out.", "The remaining notes are on the crystal's structure and ground state.", "With spin–orbit coupling a gap in r²SCAN is usually too narrow, so it needn't be nearer the real one than the gap without."], "caution": "Some of these results are doubtful; see the notes after them.", "values": {"stable_charges": null, "transition_levels": null, "formation_energy_with_fermi_level_at_valence_band_top_eV": null, "formation_energy_with_fermi_level_in_mid_gap_eV": null}, "structure": {"cell": {"a": 10.412, "c": 9.186}, "sites": [["Bi", "18f", 0.0471, 0.2372, 0.6597], ["Se", "3a", 0, 0, 0], ["O", "18f", 0.0363, 0.161, 0.8894], ["O", "18f", 0.0399, 0.203, 0.3922]], "relaxed_in": "r²SCAN", "starting_structure": "a calculated one from the Alexandria database"}, "ground_state": {"method": "r²SCAN", "program": "our DFT code", "energy_above_hull_meV_per_atom": 103, "magnetic_order": "none"}, "notes_on_the_results": {"notes": ["The defect's levels aren't settled, since at a charge of +3, +2, +1, 0 and −1 a run didn't finish or didn't settle.", "The study goes on without counting those runs of the defect, so none of the numbers below is settled. That leaves no calculated state at a charge of +3, +2, 0 and −1, though one there may be stable. It may lie far lower, so any formation energy below may be far too high, and any charge beyond those that were calculated is a guess. As the Fermi level rises through the gap, the defect's charge goes from +1 to 0. (+1/0) isn't settled: at a charge of 0, a state that holds its electron may be missing. It isn't known whether the defect can turn negative. At a charge of +1 the hole has a wide orbital made of the band's own states, so that hole's energy is counted from the valence-band top, and moves with it from r²SCAN to HSE06.", "At a charge of +1, with two unpaired electrons and 47% of the atoms' spin on one Yb, it has 7 O at 2.21 to 2.41 Å, where Bi had 4 O at 2.17 to 2.48 Å.", "Formation energy, not settled: 1.50 eV with the Fermi level in mid-gap (−0.01 eV at the valence-band top and 3.00 eV or less at the conduction-band bottom), with chemical potentials, counted from the elements at 0 K, of −7.75 eV for Yb and −2.31 eV for Bi, in equilibrium with solid Bi₁₀O₁₂(SeO₄)₃ (structure by analogy), solid Bi₁₄O₂₀(SeO₄) (structure by analogy), solid Yb₂O₃ from the Materials Project and solid Bi₂O₂(SeO₃) from the Materials Project. By these energies the crystal can't form from O₂ at 1000 K and 1 bar (−1.10 eV for O), so, of the growths that its competing phases allow, the one that needs the least of that gas is taken, whether or not it is the best. Where the energy is below zero, the defect would form until it had moved the Fermi level. These energies put the crystal 103 meV per atom above its competing phases of other formulas, so it is taken as level with them, which narrows the chemical potentials' range or fixes them.", "At a charge of +3, +1 and −1 at least one starting structure didn't settle, or rearranged the whole cell, and is left out. Where Yb has a partly filled d or f shell, its levels are less sure, since r²SCAN misplaces such a shell. Spin–orbit coupling is left out, though it is strong in the f shell of Yb.", "The remaining notes are on the crystal's structure and ground state.", "Without spin–orbit coupling, a wide gap in r²SCAN of an oxide of Bi is typically within about 10% of the measured edge of absorption."]}, "run_times": {"this_property": ["Our DFT code, r²SCAN single point, 2 runs (19 atoms): 24 s (54 k-points) and 31 s (144 k-points) on 4 vCPUs.", "Our DFT code, HSE06 single point with band energies (19 atoms, 54 k-points, bands at 2 k-points): 99 s on 16 vCPUs (AMD EPYC).", "Our DFT code, r²SCAN single point with band energies (19 atoms, 80 k-points, bands at 4 k-points): 16 s on 4 vCPUs (Intel Xeon 6975P-C).", "Our DFT code, r²SCAN DFPT Γ-point phonons, permittivity and Born charges with their ground state (19 atoms, 4×4×4 k-mesh, further k-points of its own for the field's response): 3.6 min on 4 vCPUs (Intel Xeon 6975P-C).", "pydefect, finite-size charge corrections, 7 runs: 2 to 4 s each on 4 vCPUs, summing to 19 s.", "Its runs, timed or not, include those on the perfect crystal, and any on an element, but not those behind its hull of competing phases."]}}